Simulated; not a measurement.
{"formula": "Rb3HoY2Se6", "space_group": "C2/m", "property": "relaxed structure and formation energy", "method": {"name": "r²SCAN+rVV10", "program": "our DFT code"}, "notes": ["A learned potential took the relaxation's first steps, and DFT finished it. No distortion of lower symmetry was looked for, except any that an order of spins or orbitals brings, so the crystal may be unstable against one.", "The hull is built from a list of measured and predicted phases of these elements, in the same method. Most of those were relaxed by a learned potential and then loosely by DFT, which in a few left the potential's cell as it was.", "A label such as Rb1 counts that element's sites, in the structure's order.", "The formation energy is relative to bcc Rb, hcp Ho (taken without spin, though weak 5d moments would lower that metal by about 20 meV per atom in r²SCAN with 4f frozen), hcp Y (ferromagnetic in r²SCAN+rVV10, unlike the real metal; the moments lower that metal by about 40 meV per Y atom) and trigonal Se.", "Our list of phases has no other structure of this formula, so none was compared.", "Ho is calculated as trivalent, with its 4f electrons held in the core, so their moment and levels are left out. Its PAW file is pslibrary's, regenerated with an added f projector that was set by agreement with VASP.", "Holding 4f in the core leaves false steps in formation energy from one lanthanide to the next. The energy above the hull mostly cancels these steps. A frozen 4f shell overstates the lanthanides' contraction. In our r²SCAN tests against measured cells, insulators' volumes were typically 2% too large with Pr or Nd and 1 to 2% too small with Dy to Tm, against 0.5% too large with Y, La or Lu.", "The gap in r²SCAN+rVV10 is usually too narrow, but the 4f levels that are left out, above all Pr's and Tb's, can really lie inside a wide gap, and make the real one narrower still."], "values": {"formation_energy_eV_per_atom": -2.041, "energy_above_hull_meV_per_atom": 0, "band_gap_eV": 2.27, "gap_is_direct": false, "least_direct_gap_eV": 2.75, "density_g_per_cm3": 4.95, "volume_Å3_per_atom": 30.0, "magnetic_order_without_4f_moments": "none", "dimensions_of_bonding": 3, "is_polar": false, "nearest_neighbours_Å": {"Ho–Se": 2.87, "Y–Se": 2.88, "Rb–Se": 3.4}, "neighbours": {"Rb1": "6 Se (4 at 3.40 and 2 at 3.41 Å) [RbSe₆ octahedron, angles 76 to 104°]", "Rb2": "6 Se (4 at 3.40 and 2 at 3.41 Å) [RbSe₆ octahedron, angles 76 to 104°]", "Ho": "6 Se at 2.87 Å [HoSe₆ octahedron, angles 87 to 93°]", "Y": "6 Se at 2.88 Å [YSe₆ octahedron, angles 86 to 94°]", "Se1": "1 Ho at 2.87 Å, 2 Y at 2.88 Å and 3 Rb (2 at 3.40 and 1 at 3.41 Å)", "Se2": "1 Ho at 2.87 Å, 2 Y at 2.88 Å and 3 Rb (2 at 3.40 and 1 at 3.41 Å)"}, "lowest_mixture_of_other_formulas": [{"formula": "RbYSe2", "space_group": "R-3m", "share_of_atoms": 0.667, "formation_energy_eV_per_atom": -2.043, "structure_is_by_analogy": true}, {"formula": "RbHoSe2", "space_group": "R-3m", "share_of_atoms": 0.333, "formation_energy_eV_per_atom": -2.038, "structure_is_from": "the Materials Project"}], "energy_above_that_mixture_meV_per_atom": 0}, "structure": {"cell": {"a": 7.257, "b": 12.569, "c": 8.256, "beta": 107.04}, "sites": [["Rb", "2a", 0, 0, 0], ["Rb", "4g", 0, 0.333, 0], ["Ho", "2d", 0, 0.5, 0.5], ["Y", "4h", 0, 0.1666, 0.5], ["Se", "4i", 0.2343, 0, 0.6974], ["Se", "8j", 0.2315, 0.3342, 0.6972]], "relaxed_in": "r²SCAN+rVV10", "before_relaxation": {"source": "a calculated one from the Alexandria database", "space_group": "C2/m", "cell": {"a": 7.34, "b": 12.714, "c": 8.359, "beta": 107.02}, "sites": [["Rb", "2a", 0, 0, 0], ["Rb", "4g", 0, 0.3329, 0], ["Ho", "2d", 0, 0.5, 0.5], ["Y", "4h", 0, 0.1666, 0.5], ["Se", "4i", 0.2334, 0, 0.6957], ["Se", "8j", 0.2311, 0.3341, 0.6955]]}}, "notes_on_the_results": {"notes": ["Through its 6 Se, Ho shares edges with 6 Y. Through its 6 Se, Y shares edges with 3 Ho and 3 Y. That count leaves out Rb.", "No moments survive from a start with parallel spins.", "The band gap is indirect, from Γ to the zone-boundary point k = (0.5, 0.5, −0.5). The least direct gap lies at a point near k = (0, 0.89, 0). Here k is in the reciprocal axes of the conventional cell."], "on_the_method": {"known_error": "On compounds with a large volume per atom in our tests, it missed measured formation enthalpies by 0.06 eV per atom and volumes by 1.7% on average. Its competing phases and elements may have used any of our builds. Put on one zero, their energies agreed within 0.13 meV per atom in nine of ten, but about one magnetic run in fifty ended in another state."}}, "run_times": {"relaxation_and_ground_state": ["The learned potential PET-OMat, first guess at the structure, which DFT may not use (12 atoms): 13 s on 4 vCPUs (AMD EPYC).", "Our DFT code, r²SCAN+rVV10 single point (12 atoms, 30 k-points, spin-polarised): 25 s on 4 vCPUs (Intel Xeon).", "Our DFT code, r²SCAN+rVV10 single point (12 atoms, 5×5×5 k-mesh): 13 s on 16 vCPUs (Intel Xeon).", "Our DFT code, r²SCAN+rVV10 relaxation (12 atoms, 30 k-points, 5 steps): 8 s on 16 vCPUs (AMD EPYC).", "Our DFT code, r²SCAN+rVV10 single point with band energies, 3 runs (12 atoms, 24 k-points): from 7 s (bands at 52 k-points) to 18 s (bands at 77 k-points) on 16 vCPUs (Intel Xeon), summing to 35 s.", "Together these used 17 vCPU-minutes."]}}